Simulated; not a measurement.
{"formula": "ScTe", "space_group": "P-6m2", "property": "a calculation that gave no result", "of": {"calculation": "magnetocrystalline anisotropy", "settings": {"functional": "r2SCAN", "self-consistent": false}}, "method": {"name": "magnetocrystalline anisotropy, for the crystal as relaxed in r²SCAN+rVV10", "program": "dft"}, "notes": ["The remaining notes are on the crystal's structure and ground state.", "r²SCAN+rVV10 can give a metal moments that are too large, or that the real one lacks, and can choose the wrong order."], "caution": "The crystal's structure or ground state is in some doubt; see the notes after the results.", "structure": {"cell": {"a": 3.912, "c": 3.817}, "sites": [["Sc", "1a", 0, 0, 0], ["Te", "1d", "1/3", "2/3", 0.5]], "relaxed_in": "r²SCAN+rVV10", "starting_structure": "a calculated one from the Alexandria database"}, "ground_state": {"method": "r²SCAN+rVV10", "program": "dft", "energy_above_hull_meV_per_atom": 57, "magnetic_order": "ferromagnetic"}, "notes_on_the_results": {"notes": ["The anisotropy is not settled, since the spins' response to spin–orbit coupling could not be solved.", "The remaining notes are on the crystal's structure and ground state.", "The crystal lies 57 meV per atom above another structure of this formula, one from the Materials Project in space group P6_3/mmc."]}, "run_times": {"this_calculation": ["r²SCAN single point with force-theorem magnetic anisotropy, stopped by an error (2 atoms, 10×10×10 k-mesh, spin-polarised): 12 s on 16 vCPUs (AMD EPYC)."]}}